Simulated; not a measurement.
{"formula": "NaAu(CN3S2)2·3H2O", "space_group": "P-1", "property": "orbital make-up of the electronic states", "method": {"name": "r²SCAN+rVV10, with Löwdin's projections of the states", "program": "our DFT code", "known_error": "In our tests on 61 crystals, our DFT code and VASP agreed within 0.05 eV on a centre and 1 point on a share nine times in ten, but another choice of orbitals often changes a share by 10 to 60% of itself, and typically moves a centre by 0.1 eV, or by 0.3 for an early metal's d and 0.7 for a metal's p."}, "notes": ["Our DFT code projects the states on free atoms' orbitals, made orthogonal by Löwdin's method, and our own script averages over energy, so counts and shares are approximate.", "A shell's centre is the mean energy of the middle 80% of its filled states, over all its element's atoms, and its marks are the means around their 10% and 90% points. Its count includes its share of the bonds, so a formally empty shell has one too.", "Energies are from the valence-band top, and states are counted down to −12 eV. A shell may have gaps between its marks, so its centre is a mean and needn't be a level. Weight in a distant band can pull a mark far out, and the centre too.", "The shares of the highest filled and the lowest empty state are means over any states that are degenerate with them. Those within 0.3 eV can differ, since a flatter band nearby can outweigh that state.", "The rest of the states lies in shells that aren't named, such as most elements' outer s, or in no orbital, as between the atoms. Most metals' empty p shells aren't projected on, so their neighbours' counts and shares take in part of that weight.", "These states are calculated without spin–orbit coupling, which would split Au 5d.", "The remaining notes are on the crystal's structure and ground state.", "In our tests on compounds of Rh, Ir, Pd, Pt or Au with oxygen or a halogen, the gap in r²SCAN+rVV10 was typically 30 to 50% narrower than HSE06's, which may itself be too wide."], "caution": "Some of these results are doubtful; see the notes after them.", "values": {"filled_shells": {"Au 5d": {"electrons_per_atom": 9.6, "centre_eV": -2.81, "lower_mark_eV": -4.6, "upper_mark_eV": -1.3}, "C 2p": {"electrons_per_atom": 2.4, "centre_eV": -6.07, "lower_mark_eV": -11.4, "upper_mark_eV": -2.7}, "O 2p": {"electrons_per_atom": 5.0, "centre_eV": -4.83, "lower_mark_eV": -8.4, "upper_mark_eV": -2.5}, "N 2p": {"electrons_per_atom": 3.2, "centre_eV": -4.85, "lower_mark_eV": -10.3, "upper_mark_eV": -1.7}, "H 1s": {"electrons_per_atom": 0.4, "centre_eV": -7.87, "lower_mark_eV": -8.9, "upper_mark_eV": -5.1}, "S 3p": {"electrons_per_atom": 3.9, "centre_eV": -3.49, "lower_mark_eV": -8.1, "upper_mark_eV": -0.5}}, "shares_within_0.3_eV_of_the_valence_band_top_percent": {"S 3p": 67, "N 2p": 15, "Au 5d": 14, "C 2p": 1, "the rest": 3}, "shares_within_0.3_eV_of_the_conduction_band_bottom_percent": {"N 2p": 42, "S 3p": 24, "C 2p": 18, "Au 5d": 1, "the rest": 14}, "shares_of_the_highest_filled_state_percent": {"S 3p": 67, "N 2p": 15, "Au 5d": 12, "C 2p": 2, "the rest": 4}, "shares_of_the_lowest_empty_state_percent": {"N 2p": 40, "S 3p": 23, "C 2p": 18, "the rest": 19}}, "structure": {"cell": {"a": 3.647, "b": 12.289, "c": 13.911, "alpha": 101.39, "beta": 92.59, "gamma": 98.99}, "sites": [["Na", "2i", 0.2148, 0.2835, 0.3777], ["Au", "2i", 0.184, 0.3887, 0.9683], ["C", "2i", 0.0442, 0.7319, 0.2565], ["C", "2i", 0.2518, 0.2395, 0.1262], ["O", "2i", 0.2186, 0.5914, 0.6453], ["O", "2i", 0.338, 0.3796, 0.5461], ["O", "2i", 0.3411, 0.8377, 0.5923], ["N", "2i", 0.1168, 0.7541, 0.3546], ["N", "2i", 0.2641, 0.1956, 0.2065], ["N", "2i", 0.3124, 0.8568, 0.3885], ["N", "2i", 0.3548, 0.0927, 0.1863], ["N", "2i", 0.3989, 0.9169, 0.3253], ["N", "2i", 0.4113, 0.0535, 0.0972], ["H", "2i", 0.1802, 0.328, 0.5798], ["H", "2i", 0.2554, 0.5183, 0.6075], ["H", "2i", 0.2126, 0.5811, 0.7125], ["H", "2i", 0.353, 0.8598, 0.5289], ["H", "2i", 0.4093, 0.9087, 0.6396], ["H", "2i", 0.4118, 0.6221, 0.429], ["S", "2i", 0.1504, 0.3713, 0.1296], ["S", "2i", 0.2131, 0.3923, 0.804], ["S", "2i", 0.2303, 0.846, 0.2108], ["S", "2i", 0.3523, 0.1475, 0.026]], "relaxed_in": "r²SCAN+rVV10", "starting_structure": "a measured one from the Crystallography Open Database"}, "ground_state": {"method": "r²SCAN+rVV10", "program": "our DFT code", "energy_above_hull_meV_per_atom": 243, "magnetic_order": "none"}, "notes_on_the_results": {"notes": ["What a shell has below the lowest energy that is counted, as in the 2s bands of N, O and F, is left out, so its count can be short. That limit may run through a band here, so the marks and centres of C 2p and N 2p may depend on it."]}, "run_times": {"this_property": ["Our DFT code, r²SCAN+rVV10 single point with density of states (46 atoms, 63 k-points, 300-point k-mesh for the density of states): 2.1 min on 16 vCPUs (AMD EPYC)."]}}